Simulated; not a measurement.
{"formula": "BiNbO4", "space_group": "C2/c", "property": "band gap under pressure", "method": {"name": "r²SCAN, from cells of slightly less and more volume with the shape and atoms relaxed, at 0 K", "program": "dft", "known_error": "In our tests of r²SCAN on nine mostly stiff crystals without moments, the gap's dE/d ln V was on average 1.0 eV from the measured one and its dE/dP 7 meV per GPa, though a soft crystal's error per GPa can be many times that."}, "notes": ["The slopes leave out spin–orbit coupling, which can change them."], "caution": "Some of these results are doubtful; see the notes after them.", "values": {"gap_slope_with_pressure_meV_per_GPa": null, "gap_slope_with_log_volume_eV": null, "least_direct_gap_slope_with_log_volume_eV": -2.91, "hydrostatic_bulk_modulus_GPa": 108}, "structure": {"cell": {"a": 12.155, "b": 4.968, "c": 5.635, "beta": 100.46}, "sites": [["Bi", "4e", 0, 0.2198, 0.25], ["Nb", "4c", 0.25, 0.25, 0], ["O", "8f", 0.0967, 0.0898, 0.9519], ["O", "8f", 0.1979, 0.5178, 0.7391]], "relaxed_in": "r²SCAN", "starting_structure": "a calculated one from the Open Quantum Materials Database"}, "ground_state": {"method": "r²SCAN", "program": "dft", "energy_above_hull_meV_per_atom": 21, "band_gap_eV": 2.53, "band_gap_with_spin_orbit_eV": 2.51, "magnetic_order": "none"}, "notes_on_the_results": {"notes": ["With 2% less and more volume (steps of 0.02 in ln V), and the shape and atoms relaxed, the pressure changes by +2.21 and −2.11 GPa, which is a bulk modulus of 108 GPa. Each 1% of volume changes a by 0.31%, b by 0.41% and c by 0.24%, and the angles too.", "The r²SCAN gap changes by +39 meV when squeezed and by −53 meV when stretched. Those make no single slope, as the top of the valence bands moves to another k-point when stretched. The squeezed side alone gives a dE/d ln V of −1.96 eV and the stretched side −2.67, and neither counts as a result.", "The least direct gap changes by +60 meV when squeezed and by −56 meV when stretched, so its dE/d ln V is −2.91 eV and its dE/dP is 27.0 meV per GPa.", "The remaining notes are on the crystal's structure and ground state.", "The crystal's relaxation moved far from the starting structure.", "The crystal lies 21 meV per atom above another structure of this formula, a measured one (COD 1532718) in space group Pnna.", "Without spin–orbit coupling, a wide gap in r²SCAN of an oxide of Bi is typically within about 10% of the measured edge of absorption."]}, "run_times": {"this_property": ["r²SCAN relaxation in a fixed cell, 9 runs (12 atoms, 240 k-points): from 16 s (4 steps) to 40 s (5 steps) on 16 vCPUs (Intel Xeon), summing to 3.7 min.", "r²SCAN single point with band energies, 3 runs (12 atoms): from 14 s (60 k-points, bands at 65 k-points) to 23 s (50 k-points, bands at 65 k-points) on 4 vCPUs (Intel Xeon), summing to 60 s.", "Together these used 63 vCPU-minutes."]}}